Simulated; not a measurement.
{"title": "H₂O(g) → OH* + H*, at two neighbouring top atoms (bare Si and bare Si) on otherwise H-covered Si(111)", "sort": "dissociative adsorption", "process": "epitaxy on Si from the vapour, or its doping, pretreatment or contamination", "equation": "H₂O(g) → OH* + H*", "surface": "H-covered Si(111): unreconstructed. Each dangling bond bears H, except at the reacting site. The site is two neighbouring top atoms (Si and Si), which are bare. What it costs to uncover a site isn't counted. In the equation, * marks a group on the surface.", "molecules": ["water"], "series": [{"series": "dissociative adsorption, as the face changes (reaction: H₂O(g) → OH* + H*; crystal: Si; cover of the other sites: H)", "what_changes": "the face", "here": "(111), at two neighbouring top atoms (bare Si and bare Si)"}, {"series": "dissociative adsorption, as the reaction changes (crystal: Si; face: (111); cover of the other sites: H; at two neighbouring top atoms (bare Si and bare Si))", "what_changes": "the reaction", "here": "H₂O(g) → OH* + H*"}, {"series": "dissociative adsorption, as the crystal changes (reaction: H₂O(g) → OH* + H*; face: (111); cover of the other sites: H; site: two neighbouring top atoms)", "what_changes": "the crystal", "here": "Si, at two neighbouring top atoms (bare Si and bare Si)"}], "method": {"slab": "The slab has 8 atomic layers, and was built at the bulk's r²SCAN+rVV10 lattice constants. Its lowest two layers are held, as is the underside's ending of H. The top's reconstruction and cover were chosen, and weren't tested against others. For this record DFT relaxed all but the 27 held atoms of the slab's 88 (Si₇₂H₁₆), in a periodic cell of 11.53 by 11.53 Å at 120° (1.15 nm²) that is 27.5 Å high.", "dft": "Plane-wave PAW DFT in our DFT code, with a cutoff of 540 eV (around which the plane waves fade out), a 2×2 mesh of k-points shifted from Γ by 0.5 and 0.5 of a step, Gaussian smearing of 0.02 eV and a dipole correction. Each gas is one molecule in a box, at the same cutoff. Structures were converged on r²SCAN+rVV10's own forces, to 0.03 eV/Å unless a doubt says otherwise, by our optimiser, in which a learned potential only chooses the next point. Each energy is then a single point with a search for lower electronic states, magnetic ones included. The values in HSE06-D3(BJ), rev-vdW-DF2 and RPBE are such single points on r²SCAN+rVV10's structures, and not those methods' own minima or saddles. RPBE has no dispersion term, so can put a state that dispersion binds, as it does a large adsorbed molecule, far too high.", "search": "Paths were searched with the potential PET-MAD (PET-MAD-S 1.6, learned from r²SCAN without spin), with D3(BJ) added. From 2 choices of reacting atoms it relaxed 98 poses with the bonds half made, tried to climb from 4 of them to saddles, and drove the bonds from 10 other starts, and found 13 paths, repeats included. 3 of the lowest paths were then tried in DFT. The record gives one that runs downhill from the gas if there is one, and otherwise the lowest, preferring those without side reactions. Each saddle has a negative curvature in DFT, and was followed down on both sides. A lower path, or another reaction altogether, may exist. Any barrier between the gas and the path's start wasn't searched for in DFT.", "zero_point_terms": "They are harmonic, from the vibrations of 10 atoms at and around the reacting bonds, with all the others held. Each is for r²SCAN+rVV10's own states, and needn't suit a method whose value is between others."}, "known_errors": ["This sort of step missed our check against measurements. Against 3 measured activation energies of hydrides' and HCl's sticking on Si(001) and Ge(001), with zero-point terms added and the lowest of our mechanisms for each, r²SCAN+rVV10 was off by 0.33 eV on average (98% of their mean size), and too low in each. On the same structures the error was 0.26 eV (77%) in HSE06-D3(BJ), 0.21 eV (62%) in rev-vdW-DF2, 0.19 eV (57%) in RPBE. An apparent activation energy of sticking is only a rough measure of the saddle's energy from the gas.", "In 94 random steps of this kind, a second search with two to four times the tries found a path more than 0.1 eV lower, or one with no barrier, in 6, where barriers averaged 1.0 eV. Six slower ones hadn't ended, and neither search can find a mechanism that wasn't among its routes.", "On our structures, mostly of non-metals, VASP's single points repeated 133 of r²SCAN+rVV10's barriers to 0.008 eV on average (1% of their mean size), and 159 reaction energies to 0.012 eV (1%). A finer k-mesh moved such values by under 0.01 eV on average (under 1%), and by 0.17 eV at most.", "Energies are electronic ones, extrapolated to no smearing, with no zero-point, thermal or entropy terms and no spin–orbit coupling. They hold for this slab and coverage, and the slab's size wasn't varied for this case."], "doubts": ["Some of these results are doubtful; see the notes after them."], "reacting_bonds": {"site_and_mechanism": "OH goes to a surface Si atom and H to the other", "bonds_to_form": ["O89–Si5", "H90–Si1"], "bonds_to_break": ["O89–H90"]}, "outcome": "One saddle was found on the path.", "values": [{"quantity": "barrier", "definition": "The energy of the saddle less that of the path's start.", "eV": {"r²SCAN+rVV10": 0.04, "HSE06-D3(BJ)": 0.09, "rev-vdW-DF2": 0.04, "RPBE": 0.07}, "agreement": "The slab's 3 methods with dispersion span 0.05 eV.", "zero_point_term_to_add_eV": {"r²SCAN+rVV10": -0.12}}, {"quantity": "saddle's energy from the gas", "definition": "The energy of the saddle less that of the reactants apart. It's negative where the saddle lies below the gas's level.", "eV": {"r²SCAN+rVV10": -0.77, "HSE06-D3(BJ)": -0.68, "rev-vdW-DF2": -0.88, "RPBE": -0.43}, "agreement": "The slab's 3 methods with dispersion agree on the sign, and span 0.20 eV, or 26% of r²SCAN+rVV10's value. RPBE, without dispersion, has the same sign as r²SCAN+rVV10.", "zero_point_term_to_add_eV": {"r²SCAN+rVV10": -0.04}}, {"quantity": "reverse barrier", "definition": "The energy of the saddle less that of the path's end.", "eV": {"r²SCAN+rVV10": 2.16, "HSE06-D3(BJ)": 2.11, "rev-vdW-DF2": 1.99, "RPBE": 2.06}, "agreement": "The slab's 3 methods with dispersion span 0.17 eV, or 8% of r²SCAN+rVV10's value.", "zero_point_term_to_add_eV": {"r²SCAN+rVV10": -0.05}}, {"quantity": "adsorption energy", "definition": "The energy of the path's start less that of the reactants apart. It's negative where the gas binds. In that state Si5–O89 formed already, though none of the step's bonds has parted. Only places near the reacting sites were searched.", "eV": {"r²SCAN+rVV10": -0.8, "HSE06-D3(BJ)": -0.77, "rev-vdW-DF2": -0.92, "RPBE": -0.49}, "agreement": "The slab's 3 methods with dispersion agree on the sign, and span 0.15 eV, or 19% of r²SCAN+rVV10's value. RPBE, without dispersion, has the same sign as r²SCAN+rVV10.", "zero_point_term_to_add_eV": {"r²SCAN+rVV10": 0.08}}, {"quantity": "reaction energy", "definition": "The energy of the path's end less that of the reactants apart. It's negative where the step releases energy. The product is the minimum in which this path ends, and may not be the lowest.", "eV": {"r²SCAN+rVV10": -2.92, "HSE06-D3(BJ)": -2.8, "rev-vdW-DF2": -2.87, "RPBE": -2.49}, "agreement": "The slab's 3 methods with dispersion agree on the sign, and span 0.12 eV, or 4% of r²SCAN+rVV10's value. RPBE, without dispersion, has the same sign as r²SCAN+rVV10.", "zero_point_term_to_add_eV": {"r²SCAN+rVV10": 0.01}}], "rate_constants": {"about": "log₁₀ of rates in s⁻¹ over one saddle at one site, by harmonic transition-state theory. Each takes its method's energies, and r²SCAN+rVV10's quantum vibrations of the atoms that the zero-point terms cover, with those under 50 cm⁻¹ raised to that. The spread is that of the methods with dispersion. It isn't the whole error, since tunnelling, other paths, anharmonic motion and the other atoms' entropy are left out. None is given where a barrier is too low for the theory, or from a molecule that the method binds by under 3kT. They haven't been checked against measurements, and aren't rates of growth or etching.", "tables": [{"of": "Backwards from the path's end over the saddle.", "rates": [{"celsius": 400, "log10_per_second": {"r²SCAN+rVV10": -3.3, "HSE06-D3(BJ)": -2.9, "rev-vdW-DF2": -2.0, "RPBE": -2.6}, "spread_in_decades": 1.3}, {"celsius": 600, "log10_per_second": {"r²SCAN+rVV10": 0.4, "HSE06-D3(BJ)": 0.6, "rev-vdW-DF2": 1.3, "RPBE": 0.9}, "spread_in_decades": 0.9}, {"celsius": 800, "log10_per_second": {"r²SCAN+rVV10": 2.6, "HSE06-D3(BJ)": 2.8, "rev-vdW-DF2": 3.4, "RPBE": 3.1}, "spread_in_decades": 0.8}, {"celsius": 1000, "log10_per_second": {"r²SCAN+rVV10": 4.2, "HSE06-D3(BJ)": 4.4, "rev-vdW-DF2": 4.9, "RPBE": 4.6}, "spread_in_decades": 0.7}]}]}, "notes": ["In the potential, 10 of the 13 paths that were found reached the product with no saddle."], "states": {"about": "All of these are r²SCAN+rVV10's, unless a key names another method. An atom's number is its place in the cell, and a bonded neighbour is any atom within about 1.3 times the sum of the covalent radii, which at a saddle can be a mere contact. Energies count from the surface before the step, with any arriving gas far away. An imaginary wavenumber is from DFT's curvature along a direction that the optimiser's model gave, so its size is a lower limit. Stiff vibrations are the harmonic ones above 1300 cm⁻¹, of the atoms around the reacting bonds alone. Bader's charges are left out where their basins were doubtful, and on a slab with covalent bonds between like atoms, where their signs can mislead. Löwdin's are on another scale, and are too positive by the electrons that their orbitals miss, as their mean shows. Atoms' moments are Hirshfeld's. A slab's gap and edges are those of the whole thin slab at its k-points, surface states and underside included, so they aren't the material's own. Those points omit Γ, so they can overstate even the slab's gap, and serve only to compare states. Where a molecule has no bound empty level, its LUMO is a state of its box. The dipole is the whole cell's, and is positive where its positive end is on top.", "in_order": [{"state": "the surface before the step", "is": "a minimum", "bonded_neighbours_Å": {"Si1": "Si10 2.33, Si14 2.33, Si13 2.33", "Si5": "Si18 2.33, Si14 2.33, Si17 2.33"}, "loewdin_charges_e": {"Si1": 0.03, "Si5": 0.03, "mean of all atoms": 0.04}, "moments_muB": {"cell": 0.0, "Si1": 0.58, "Si5": -0.58}, "gap_eV": {"r²SCAN+rVV10": 1.05, "HSE06-D3(BJ)": 1.42}, "band_edges_from_the_vacuum_eV": {"r²SCAN+rVV10": {"highest_filled": -5.02, "lowest_empty": -3.98}, "HSE06-D3(BJ)": {"highest_filled": -5.24, "lowest_empty": -3.82}}, "dipole_e_Å": -0.02}, {"state": "the arriving gas", "is": "a molecule of H₂O", "lengths_Å": {"O89–H90": 0.96}, "stiff_vibrations_per_cm": [1642, 3812, 3915], "bonded_neighbours_Å": {"O89": "H90 0.96, H91 0.96", "H90": "O89 0.96"}, "loewdin_charges_e": {"O89": -0.73, "H90": 0.43, "mean of all atoms": 0.04}, "homo_lumo_gap_eV": {"r²SCAN+rVV10": 7.22, "HSE06-D3(BJ)": 7.97}}, {"state": "the path's start", "is": "a minimum", "energy_eV": -0.8, "lengths_Å": {"O89–Si5": 1.91, "H90–Si1": 2.41, "O89–H90": 1.02}, "stiff_vibrations_per_cm": [1574, 2639, 3706], "bonded_neighbours_Å": {"Si1": "Si14 2.37, Si13 2.37, Si10 2.39", "Si5": "O89 1.91, Si14 2.34, Si17 2.34, Si18 2.36", "O89": "H91 0.97, H90 1.02, Si5 1.91", "H90": "O89 1.02"}, "loewdin_charges_e": {"Si1": -0.29, "Si5": 0.43, "O89": -0.57, "H90": 0.38, "mean of all atoms": 0.04}, "gap_eV": {"r²SCAN+rVV10": 1.22, "HSE06-D3(BJ)": 1.64}, "dipole_e_Å": 0.24}, {"state": "the saddle", "is": "a saddle", "energy_eV": -0.77, "lengths_Å": {"O89–Si5": 1.83, "H90–Si1": 2.01, "O89–H90": 1.16}, "angles_deg": {"H90–O89–Si5": 107, "O89–H90–Si1": 152}, "imaginary_wavenumber_per_cm": 688, "stiff_vibrations_per_cm": [1411, 3716], "bonded_neighbours_Å": {"Si1": "Si14 2.36, Si13 2.36, Si10 2.40", "Si5": "O89 1.83, Si14 2.33, Si17 2.34, Si18 2.38", "O89": "H91 0.97, H90 1.16, Si5 1.83", "H90": "O89 1.16"}, "loewdin_charges_e": {"Si1": -0.22, "Si5": 0.47, "O89": -0.59, "H90": 0.27, "mean of all atoms": 0.04}, "gap_eV": {"r²SCAN+rVV10": 1.24, "HSE06-D3(BJ)": 1.66}, "dipole_e_Å": 0.2}, {"state": "the path's end", "is": "a minimum", "energy_eV": -2.92, "lengths_Å": {"O89–Si5": 1.66, "H90–Si1": 1.49, "O89–H90": 3.76}, "stiff_vibrations_per_cm": [2151, 3834], "bonded_neighbours_Å": {"Si1": "H90 1.49, Si10 2.35, Si14 2.35, Si13 2.35", "Si5": "O89 1.66, Si14 2.34, Si18 2.35, Si17 2.35", "O89": "H91 0.96, Si5 1.66", "H90": "Si1 1.49"}, "loewdin_charges_e": {"Si1": 0.16, "Si5": 0.64, "O89": -0.74, "H90": -0.04, "mean of all atoms": 0.04}, "gap_eV": {"r²SCAN+rVV10": 1.25, "HSE06-D3(BJ)": 1.67}, "dipole_e_Å": 0.03}]}, "structures": {"about": "Positions in Å of the reacting groups and the atoms that hold them, with the vacuum along +z. The slab is periodic in its plane, so two bonded atoms may be printed a cell apart. The minima and saddles are r²SCAN+rVV10's.", "the path's start": "Si1 0.05 2.31 18.00; Si5 1.88 5.45 17.42; Si10 0.02 0.13 17.01; Si13 -1.82 3.29 16.93; Si14 1.86 3.21 16.76; Si17 -0.04 6.67 16.85; Si18 3.85 6.67 16.98; O89 1.54 5.01 19.25; H90 1.08 4.09 19.23; H91 0.95 5.62 19.72", "the saddle": "Si1 0.08 2.35 17.92; Si5 1.84 5.41 17.49; Si10 0.02 0.12 17.03; Si13 -1.84 3.31 16.92; Si14 1.89 3.22 16.69; Si17 -0.03 6.66 16.86; Si18 3.82 6.65 17.02; O89 1.45 4.81 19.18; H90 0.90 3.79 19.05; H91 0.89 5.38 19.72", "the path's end": "Si1 0.00 2.22 17.67; Si5 1.93 5.53 17.68; Si10 0.00 0.00 16.91; Si13 -1.92 3.33 16.90; Si14 1.92 3.32 16.91; Si17 0.01 6.65 16.89; Si18 3.84 6.65 16.89; O89 1.93 5.43 19.34; H90 0.00 2.21 19.17; H91 1.97 6.25 19.83"}, "notes_on_the_results": {"doubts": ["Another proposed path, which might be lower, came to nothing in DFT. The path has a hump, at which no saddle was found."]}, "run_times": ["relaxations with the learned potential PET-MAD and D3(BJ) (88 atoms): 55 s on 8 vCPUs (AMD EPYC).", "r²SCAN+rVV10 relaxation in our DFT code, with the learned potential PET-MAD choosing the steps, 6 runs (88 to 91 atoms): 62 to 159 s each on 16 vCPUs (AMD EPYC, Intel Xeon).", "r²SCAN+rVV10 single point in our DFT code, with a search for lower electronic states, 9 runs (88 to 91 atoms): 100 to 588 s each on 16 vCPUs (AMD EPYC, Intel Xeon).", "search for the step's paths with the learned potential PET-MAD and D3(BJ) (91 atoms): 402 s on 16 vCPUs (Intel Xeon).", "r²SCAN+rVV10 relaxation of a molecule in our DFT code, with the learned potential PET-MAD choosing the steps (3 atoms): 17 s on 8 vCPUs (AMD EPYC).", "r²SCAN+rVV10 single point of a molecule in our DFT code, with a search for lower electronic states (3 atoms): 13 s on 8 vCPUs (AMD EPYC).", "r²SCAN+rVV10 search for saddles and their ends in our DFT code, with the learned potential PET-MAD choosing the steps (91 atoms): 10,275 s on 16 vCPUs (Intel Xeon).", "rev-vdW-DF2 single point of a molecule in our DFT code, with a search for lower electronic states (3 atoms): 9 s on 8 vCPUs (AMD EPYC).", "RPBE single point of a molecule in our DFT code, with a search for lower electronic states (3 atoms): 5 s on 8 vCPUs (AMD EPYC).", "HSE06-D3(BJ) single point of a molecule in our DFT code, with a search for lower electronic states (3 atoms): 10 s on 8 vCPUs (AMD EPYC).", "rev-vdW-DF2 single point in our DFT code, with a search for lower electronic states (88 atoms): 240 s on 16 vCPUs (Intel Xeon).", "RPBE single point in our DFT code, with a search for lower electronic states (88 atoms): 144 s on 16 vCPUs (Intel Xeon).", "HSE06-D3(BJ) single point in our DFT code, with a search for lower electronic states (88 atoms): 19 s on one H100.", "rev-vdW-DF2 single points on 3 structures in our DFT code, with a search for lower electronic states (91 atoms): 136 s on 16 vCPUs (AMD EPYC).", "RPBE single points on 3 structures in our DFT code, with a search for lower electronic states (91 atoms): 230 s on 16 vCPUs (Intel Xeon).", "HSE06-D3(BJ) single points on 3 structures in our DFT code, with a search for lower electronic states (91 atoms): 50 s on one H100.", "r²SCAN+rVV10 force constants by finite differences in our DFT code, 4 runs (88 to 91 atoms): 462 to 1,903 s each on 16 vCPUs (AMD EPYC, Intel Xeon).", "r²SCAN+rVV10 force constants by finite differences in our DFT code (3 atoms): 33 s on 8 vCPUs (AMD EPYC)."]}